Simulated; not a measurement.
{"formula": "RbBSe3", "space_group": "P2_1/c", "property": "point defect", "of": {"defect": "As on Se's site", "site": ["Se", "4e", 0.4427, 0.6805, 0.6767]}, "method": {"name": "r²SCAN+rVV10 supercell at one k-point, searched from several starting structures in PBEsol, corrected for its size, and set against HSE06's band edges", "program": "VASP 6.6.1, with our DFT code for the band edges and the permittivity, and pydefect 0.10.1 for the correction", "known_error": "Twenty-four acceptors' levels were 0.26 eV from measured ones on average, and mostly too deep; formation energies were 0.5 eV off for Schottky and Frenkel pairs, nearly all in halides, and a like calculation of neutral oxygen vacancies was 0.8 eV off."}, "notes": ["The remaining notes are on the crystal's structure and ground state.", "The gap in r²SCAN+rVV10 is typically 20 to 30% too narrow, by our tests."], "caution": "Some of these results are doubtful; see the notes after them.", "structure": {"cell": {"a": 7.211, "b": 12.312, "c": 6.169, "beta": 105.11}, "sites": [["Rb", "4e", 0.2437, 0.0764, 0.2948], ["B", "4e", 0.1982, 0.7294, 0.1789], ["Se", "4e", 0.0353, 0.6921, 0.8633], ["Se", "4e", 0.2969, 0.5872, 0.3384], ["Se", "4e", 0.4427, 0.6805, 0.6767]], "relaxed_in": "r²SCAN+rVV10", "starting_structure": "a measured one from the Crystallography Open Database"}, "values": {"host_band_gap_eV": 2.5, "stable_charges": [1, 0, -1], "transition_levels": [{"charges": "+1/0", "above_valence_band_eV": 0.52, "below_conduction_band_eV": 1.98}, {"charges": "0/-1", "above_valence_band_eV": 0.88, "below_conduction_band_eV": 1.62}], "formation_energy_with_fermi_level_at_valence_band_top_eV": {"+1": 0.4, "0": 0.92, "-1": 1.8}, "formation_energy_with_fermi_level_in_mid_gap_eV": 0.55, "growth_for_these_energies": {"favours_the_defect": "most", "chemical_potentials_from_elements_at_0_K_eV": {"As": -0.13, "Se": -0.17}, "in_equilibrium_with": ["solid Rb₄B₉Se₉ from the Materials Project", "solid RbAs₃Se₅ (structure by analogy)", "solid RbAsSe₂ from the Materials Project"]}, "unpaired_electrons": {"+1": 0, "0": 1, "-1": 0}, "capture_of_a_carrier": {"charge_before": 0, "captures": "electron", "zero_phonon_line_eV": 1.62, "relaxation_energy_eV": 0.89, "mean_phonon_energy_meV": 18, "huang_rhys_factor": 48.7, "classical_barrier_to_nonradiative_capture_eV": 0.15, "emission_peak_if_radiative_eV": 0.73, "emission_width_at_300_K_eV": 0.52}}, "ground_state": {"method": "r²SCAN+rVV10", "program": "our DFT code", "energy_above_hull_meV_per_atom": 0, "magnetic_order": "none"}, "notes_on_the_results": {"notes": ["Charges from +1 to −1 were calculated, in a supercell of 60 atoms whose images lie 10.6 Å apart. There, at one mean-value k-point, away from Γ, VASP relaxed eleven defect structures with PBEsol, and then, with r²SCAN+rVV10, the best at each charge that the defect held. A relaxation stops, often at its first step in the second functional, once it is predicted to gain under 4 meV more in the first or 8 meV in the second, and that gain is counted. One that runs out of steps may have up to 50 meV left. The size correction (after Kumagai and Oba) uses a static permittivity of 6.1 to 9.7 by axis. Of three sites it is on the one that is lowest at a charge of −1, by 0.29 and 0.96 eV in PBEsol. Its other charges were started only there, and on another site its levels may differ.", "Aligned by the mean electrostatic potential, HSE06's valence-band top lies 0.33 eV below r²SCAN+rVV10's, and its conduction-band bottom 0.34 eV above r²SCAN+rVV10's, whose gap is 1.82 eV with the supercell's settings. Unless it is said below, a deep level stays put while those edges move, so its depth changes by that edge's shift.", "At a charge of −1, it has 1 B at 2.10 Å and 2 Se at 2.40 to 2.55 Å, where Se had 1 B at 2.09 Å and 1 Se at 2.37 Å, and lies 0.3 Å off the site. At a charge of 0, with one unpaired electron and 59% of the atoms' spin on one As, it has 1 B at 2.08 Å and 1 Se at 2.38 Å, where Se had 1 B at 2.09 Å and 1 Se at 2.37 Å. At a charge of +1, it has 1 B at 2.07 Å and 1 Se at 2.37 Å, where Se had 1 B at 2.09 Å and 1 Se at 2.37 Å, and lies 0.6 Å off the site.", "At a charge of 0 the defect can capture an electron from the conduction-band bottom, which frees 1.62 eV. The atoms then move, by 8.5 amu^½ Å in mass-weighted distance, and give 0.89 eV to phonons, so the emission peaks at 0.73 eV. Of that relaxation, 0.19 eV is the correction for the cell's size, mostly for the ions' polarisation beyond it. The motion and its forces are only those within the cell. By the forces that set off that motion, the phonons' mean energy is 18 meV, and so the Huang–Rhys factor is 49. That makes the band 0.30 eV wide at half its height in the cold, and 0.52 eV at 300 K. The two states' parabolas cross 0.15 eV up, which is the classical barrier to capture without light. Any error in HSE06's gap passes into these energies. Stiff modes rule the phonons' mean energy, so the Huang–Rhys factor is a lower bound. The electron is taken from its band's edge, though by this method it first traps itself in this crystal, by 0.83 eV, which would lower the zero-phonon line by as much. In our tests in GaN, this method's emission peaks were 0.15 to 0.9 eV too low.", "With the Fermi level less than 0.70 eV below the conduction-band bottom its energy is below zero, so it would form until it had pushed the Fermi level back.", "Only the nearest neighbours are listed, so longer bonds may be left out. HSE06 often makes so wide a gap too narrow, by a few tenths of an eV or, in the widest, by over 2 eV, so levels may lie further from one edge or both than is given, and one just inside the true gap may be missed. The edges' error also passes into the formation energies of charged states, and of those with a shallow or localised carrier."]}, "run_times": {"this_property": ["Our DFT code, r²SCAN single point (20 atoms, 18 k-points): 28 s on 4 vCPUs (AMD EPYC).", "Our DFT code, r²SCAN single point (20 atoms, 90 k-points): 13 s on 16 vCPUs (AMD EPYC).", "Our DFT code, r²SCAN single point with band energies, 3 runs (20 atoms, 18 k-points): from 12 s (bands at 24 k-points) to 17 s (bands at 60 k-points) on 16 vCPUs (AMD EPYC), summing to 42 s.", "Our DFT code, r²SCAN single point with band energies (20 atoms, 18 k-points, bands at 12 k-points): 42 s on 4 vCPUs (AMD EPYC).", "Our DFT code, HSE06 single point with band energies (20 atoms, 18 k-points, bands at 4 k-points): 1.8 min on 32 vCPUs (AMD EPYC).", "Our DFT code, r²SCAN single point with band energies (20 atoms, 40 k-points, bands at 4 k-points): 18 s on 4 vCPUs (AMD EPYC).", "Our DFT code, r²SCAN DFPT Γ-point phonons, permittivity and Born charges with their ground state (20 atoms, 40 k-points, further k-points of its own for the field's response): 3.2 min on 16 vCPUs (Intel Xeon).", "pydefect, finite-size charge corrections, 12 runs: 2 to 3 s each on 4 vCPUs (AMD EPYC), summing to 26 s.", "Its runs, timed or not, include those on the perfect crystal, and any on an element, but not those behind its hull of competing phases."]}}